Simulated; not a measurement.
{"material": "amorphous SiO₂/largely crystalline HfO₂ with an oxide layer of 75% Mg and 25% V", "family": "dipole layers between amorphous silica and largely crystalline hafnia", "design": {"dopant": "V", "codopant": "Mg", "share": 75}, "added_cations_1e14_per_cm2": {"Mg": 5.44, "V": 1.81}, "method": "Learned potentials made this structure. NEP89 quenched the two films, and PET-MAD relaxed them, and then, with every mass set to 25 u, melted the middle of the stack at 5000 K, held it at 3200 K for 4.5 ps, cooled it to 1400 K in 9 ps and then to 100 K, and relaxed it. r²SCAN at 500 eV (PAW, Γ point, dipole correction) then relaxed it for up to 12 steps, towards 0.12 eV/Å. Atoms tagged 0 stayed where the potentials put them, and those tagged 2 moved as one body. The undoped stacks' and crystalline oxides' values were calculated beforehand in the DFT code, with the same PAW files. A threshold shift is the vacuum step of a blank, which is the same stack with a layer of HfO₂, less this stack's.", "check_against_measurements": "This method missed its check: for six elements, differences between mean shifts were 0.32 V off, where 0.25 was allowed and predicting no change gives 0.44. That supports a large change's direction, and not its size. The other quantities are unchecked. No measured shift was compared for V.", "limits": "There is no silicon channel, gate metal or fixed charge, and the layer was put at the interface by hand. The potentials have no explicit long-range electrostatics. PET-MAD's energies favour large dipoles more than r²SCAN's do, so it probably exaggerates differences between layers. The slab's free faces can set its gap. The melt's height is fixed by an assumed volume for each oxide, which the added thickness mostly repeats.", "note": "This is one small glass. Its step scatters from glass to glass by 0.6 to 1.2 V, depending on the layer, so only the mean of many is a prediction. A state's shares are as the DFT code divides it among the atoms, and another division would give other shares.", "zero_of_the_shifts": "The blank only adds HfO₂ to HfO₂, which should shift nothing, yet its vacuum step lies 0.26 ± 0.05 V from that of the stack with no layer, for an unknown cause. So the zero of these shifts is unsure by about that much, and those from the blank were mostly more negative than the measured ones.", "threshold_shift_of_all_cells_V": {"mean": -0.298, "standard_error": 0.081, "cells": 127, "mean_from_the_stack_with_no_layer": -0.029}, "r2SCAN": {"vacuum_step_hafnia_less_silica_eV": -0.717, "slab_gap_eV": 2.994, "highest_filled_state_shares": {"O": 0.93, "Si": 0.04, "Hf": 0.0, "Mg": 0.02, "V": 0.0}, "lowest_empty_state_shares": {"O": 0.28, "Si": 0.0, "Hf": 0.01, "Mg": 0.02, "V": 0.69}, "threshold_shift_V": 0.17, "largest_force_left_eV_per_angstrom": 0.074, "dopants": {"Mg": {"effective_coordination_number": 4.04, "oxygen_bond_angstrom": 2.011, "share_of_its_oxygens_on_Si": 0.62, "share_of_its_oxygens_on_Hf": 0.29}, "V": {"effective_coordination_number": 3.78, "oxygen_bond_angstrom": 1.719, "share_of_its_oxygens_on_Si": 0.25, "share_of_its_oxygens_on_Hf": 0.38}}, "Si_O_Si_bridges": 43, "oxygens_on_one_Si": 10, "O_O_bonds": 0}, "structure_from_the_learned_potentials": {"cell_angstrom": [10.5, 10.5, 28.0], "elements": "O O Si Si O O O O O Si O O O Si Si Si O O Si O Si O O Si O Si O Si O O O O O O O Si Si O Si O Si Si Si O O O Si Si O Si O O O O Si O O Si O O O O O O Si O O O O O Si O Hf O O O O Hf Hf Hf O O O O O Hf O Hf O Hf O O O O Hf Hf O O Hf O O O Hf Hf Hf O O O O Hf O O Hf O O Hf Hf O O O O O O O O Hf O Hf O O O O Hf O O O Hf Hf O Hf O O Hf O O O O O O O Mg Mg Mg O V O V Mg O Mg O O Mg", "tags": "0101110001010011111010110011101101100000001000010100000110111011010100112212122211112121211122221212111212221122211211221221111211121221222112121111111111111111111", "positions_angstrom": [[4.548, 9.423, 6.077], [9.849, 3.436, 9.162], [1.286, 8.733, 8.686], [0.601, 2.492, 9.606], [4.414, 9.19, 13.182], [3.143, 0.59, 10.14], [8.358, 1.677, 8.247], [8.595, 7.397, 7.541], [8.01, 4.345, 7.352], [4.298, 6.414, 10.05], [7.079, 8.586, 5.588], [0.514, 1.257, 10.661], [4.397, 6.359, 8.464], [4.321, 5.8, 6.968], [3.876, 8.0, 12.255], [2.422, 1.259, 13.917], [8.93, 8.538, 9.951], [8.678, 4.293, 11.953], [9.326, 5.556, 11.304], [0.946, 1.65, 8.229], [9.331, 7.283, 8.976], [2.76, 8.645, 7.999], [5.828, 1.17, 9.425], [4.942, 2.484, 12.372], [8.089, 6.135, 5.361], [7.242, 4.876, 6.008], [9.591, 9.48, 12.38], [4.266, 1.648, 9.584], [2.688, 0.161, 15.186], [6.336, 0.711, 5.105], [4.174, 7.938, 10.653], [2.935, 5.674, 10.436], [6.229, 2.314, 7.145], [4.45, 6.545, 12.821], [2.414, 4.612, 12.805], [0.662, 1.818, 6.619], [0.393, 9.435, 6.012], [3.767, 2.085, 8.079], [6.037, 2.273, 5.547], [2.039, 2.406, 6.043], [8.977, 3.139, 7.816], [6.831, 1.205, 8.145], [1.77, 0.279, 10.974], [0.237, 0.528, 5.712], [6.647, 10.227, 7.524], [4.456, 2.57, 5.406], [3.451, 2.866, 6.662], [8.483, 8.538, 11.554], [1.895, 8.942, 5.57], [1.909, 4.777, 11.327], [9.952, 2.892, 6.534], [6.951, 3.549, 5.036], [3.434, 4.455, 6.944], [9.718, 8.455, 5.418], [8.378, 7.651, 5.953], [4.385, 2.674, 10.836], [1.641, 3.492, 10.329], [3.227, 8.516, 6.425], [7.0, 8.902, 11.835], [0.501, 5.68, 11.341], [1.959, 0.266, 12.594], [3.613, 6.975, 6.097], [6.278, 1.613, 12.616], [5.637, 5.737, 10.727], [6.135, 9.835, 6.027], [8.913, 5.924, 9.744], [0.512, 7.299, 8.863], [9.149, 7.071, 12.033], [0.296, 9.447, 7.625], [5.799, 5.492, 6.402], [5.666, 5.542, 12.34], [1.338, 9.293, 10.269], [1.483, 0.146, 21.435], [5.318, 8.9, 20.956], [9.239, 7.196, 19.098], [0.115, 0.15, 22.908], [1.222, 7.114, 19.226], [9.32, 1.896, 22.535], [1.483, 7.146, 21.434], [9.32, 8.894, 22.538], [3.988, 7.337, 18.548], [9.149, 3.585, 18.989], [2.641, 7.2, 15.406], [7.618, 10.087, 14.49], [5.363, 7.149, 22.914], [7.783, 7.2, 17.598], [8.175, 0.146, 22.963], [5.058, 5.387, 18.788], [2.595, 1.896, 21.151], [10.255, 5.405, 18.833], [6.444, 3.631, 19.222], [8.987, 1.857, 17.044], [0.116, 7.149, 22.908], [8.175, 3.647, 22.962], [4.068, 8.895, 22.539], [6.732, 7.146, 21.44], [6.932, 5.907, 13.262], [0.068, 5.402, 20.95], [2.371, 0.331, 17.322], [7.843, 1.896, 21.151], [1.523, 8.92, 17.345], [9.169, 0.18, 19.073], [7.7, 3.661, 17.47], [1.483, 3.646, 21.434], [5.211, 8.891, 18.885], [8.174, 7.145, 22.964], [5.364, 0.148, 22.912], [7.844, 5.397, 21.15], [1.185, 3.598, 19.328], [5.092, 1.901, 18.775], [7.846, 8.896, 21.152], [5.364, 3.648, 22.914], [4.067, 5.396, 22.54], [2.295, 7.916, 12.659], [1.115, 5.268, 17.31], [4.068, 1.895, 22.54], [7.763, 0.134, 17.618], [6.465, 7.121, 19.288], [0.069, 8.9, 20.951], [5.317, 5.401, 20.956], [3.965, 10.435, 18.53], [0.115, 3.648, 22.906], [2.923, 3.647, 22.962], [10.258, 10.32, 15.1], [7.498, 3.979, 15.277], [10.272, 1.893, 18.831], [7.396, 6.984, 15.606], [6.732, 0.145, 21.44], [6.466, 0.187, 19.313], [8.875, 5.425, 17.348], [5.035, 5.436, 15.069], [2.923, 0.146, 22.962], [2.359, 6.926, 17.345], [0.068, 1.901, 20.949], [2.596, 8.896, 21.148], [1.233, 0.232, 19.193], [9.319, 5.396, 22.536], [6.732, 3.647, 21.44], [5.317, 1.902, 20.956], [2.477, 3.635, 17.774], [8.996, 8.92, 17.307], [2.922, 7.146, 22.961], [10.447, 8.889, 18.781], [2.595, 5.396, 21.149], [1.379, 2.306, 14.431], [1.082, 1.974, 17.219], [5.434, 3.991, 12.748], [3.612, 5.231, 17.31], [6.464, 8.983, 17.366], [3.628, 2.031, 17.28], [0.631, 7.785, 11.742], [10.347, 1.872, 15.484], [7.762, 3.082, 13.218], [6.398, 5.346, 17.336], [9.13, 0.003, 13.901], [3.931, 3.632, 19.202], [6.676, 5.557, 15.024], [3.21, 5.704, 14.203], [9.086, 1.721, 13.797], [2.699, 8.87, 14.4], [3.811, 1.912, 13.376], [6.488, 1.848, 17.34], [6.157, 10.127, 13.055]]}, "structure_after_r2SCAN": {"cell_angstrom": [10.5, 10.5, 28.0], "elements": "O O Si Si O O O O O Si O O O Si Si Si O O Si O Si O O Si O Si O Si O O O O O O O Si Si O Si O Si Si Si O O O Si Si O Si O O O O Si O O Si O O O O O O Si O O O O O Si O Hf O O O O Hf Hf Hf O O O O O Hf O Hf O Hf O O O O Hf Hf O O Hf O O O Hf Hf Hf O O O O Hf O O Hf O O Hf Hf O O O O O O O O Hf O Hf O O O O Hf O O O Hf Hf O Hf O O Hf O O O O O O O Mg Mg Mg O V O V Mg O Mg O O Mg", "tags": "0101110001010011111010110011101101100000001000010100000110111011010100112212122211112121211122221212111212221122211211221221111211121221222112121111111111111111111", "positions_angstrom": [[4.548, 9.423, 6.077], [9.861, 3.436, 9.154], [1.286, 8.733, 8.686], [0.617, 2.501, 9.59], [4.51, 9.151, 13.151], [3.153, 0.548, 10.067], [8.358, 1.677, 8.247], [8.595, 7.397, 7.541], [8.01, 4.345, 7.352], [4.346, 6.414, 10.03], [7.079, 8.586, 5.588], [0.544, 1.275, 10.655], [4.397, 6.359, 8.464], [4.321, 5.8, 6.968], [3.988, 7.995, 12.18], [2.539, 1.227, 13.78], [8.914, 8.51, 9.968], [8.814, 4.19, 11.855], [9.399, 5.503, 11.254], [0.946, 1.65, 8.229], [9.334, 7.276, 8.973], [2.76, 8.645, 7.999], [5.831, 1.141, 9.417], [5.053, 2.424, 12.294], [8.089, 6.135, 5.361], [7.242, 4.876, 6.008], [9.71, 9.388, 12.398], [4.274, 1.618, 9.554], [2.752, 0.116, 15.006], [6.336, 0.711, 5.105], [4.318, 7.954, 10.587], [2.955, 5.723, 10.407], [6.229, 2.314, 7.145], [4.528, 6.505, 12.68], [2.513, 4.53, 12.713], [0.662, 1.818, 6.619], [0.393, 9.435, 6.012], [3.767, 2.085, 8.079], [6.037, 2.273, 5.547], [2.039, 2.406, 6.043], [8.977, 3.139, 7.816], [6.831, 1.205, 8.145], [1.79, 0.268, 10.911], [0.237, 0.528, 5.712], [6.647, 10.227, 7.524], [4.456, 2.57, 5.406], [3.451, 2.866, 6.662], [8.56, 8.481, 11.59], [1.895, 8.942, 5.57], [1.976, 4.751, 11.259], [9.952, 2.892, 6.534], [6.951, 3.549, 5.036], [3.434, 4.455, 6.944], [9.718, 8.455, 5.418], [8.378, 7.651, 5.953], [4.401, 2.631, 10.806], [1.711, 3.49, 10.236], [3.227, 8.516, 6.425], [7.13, 8.927, 12.0], [0.566, 5.635, 11.29], [2.043, 0.232, 12.506], [3.613, 6.975, 6.097], [6.4, 1.562, 12.52], [5.679, 5.656, 10.604], [6.135, 9.835, 6.027], [8.942, 5.902, 9.719], [0.512, 7.299, 8.863], [9.235, 7.009, 12.004], [0.296, 9.447, 7.625], [5.799, 5.492, 6.402], [5.731, 5.479, 12.213], [1.326, 9.297, 10.24], [1.578, 0.039, 21.047], [5.413, 8.793, 20.568], [9.348, 7.082, 18.74], [0.21, 0.042, 22.52], [1.32, 7.0, 18.865], [9.415, 1.788, 22.148], [1.577, 7.039, 21.046], [9.415, 8.787, 22.15], [4.109, 7.221, 18.211], [9.238, 3.488, 18.66], [2.738, 7.144, 15.15], [7.736, 10.23, 14.731], [5.458, 7.042, 22.526], [7.912, 7.086, 17.253], [8.27, 0.038, 22.576], [5.17, 5.283, 18.403], [2.69, 1.789, 20.764], [10.37, 5.285, 18.46], [6.543, 3.522, 18.828], [9.086, 1.845, 16.662], [0.211, 7.042, 22.521], [8.27, 3.539, 22.574], [4.162, 8.787, 22.151], [6.827, 7.039, 21.052], [7.057, 5.85, 13.016], [0.163, 5.294, 20.563], [2.454, 0.234, 17.081], [7.938, 1.789, 20.764], [1.614, 8.822, 17.017], [9.263, 0.066, 18.566], [7.822, 3.538, 17.122], [1.578, 3.539, 21.047], [5.344, 8.789, 18.508], [8.269, 7.038, 22.577], [5.458, 0.041, 22.525], [7.939, 5.29, 20.763], [1.282, 3.512, 18.958], [5.219, 1.78, 18.392], [7.941, 8.788, 20.764], [5.459, 3.541, 22.526], [4.162, 5.288, 22.152], [2.394, 7.922, 12.501], [1.232, 5.16, 16.943], [4.163, 1.788, 22.153], [7.846, 0.001, 17.061], [6.576, 7.015, 18.911], [0.163, 8.793, 20.564], [5.412, 5.294, 20.569], [4.074, 10.316, 18.207], [0.21, 3.54, 22.519], [3.017, 3.54, 22.574], [10.433, 10.35, 14.957], [7.632, 3.874, 14.952], [10.337, 1.793, 18.472], [7.569, 6.928, 15.253], [6.827, 0.038, 21.053], [6.585, 0.069, 18.891], [9.0, 5.305, 16.978], [5.176, 5.393, 14.801], [3.018, 0.038, 22.575], [2.465, 6.822, 17.062], [0.163, 1.794, 20.562], [2.691, 8.789, 20.76], [1.31, 0.134, 18.861], [9.414, 5.289, 22.149], [6.826, 3.539, 21.052], [5.411, 1.794, 20.568], [2.594, 3.532, 17.426], [9.115, 8.758, 16.895], [3.017, 7.038, 22.574], [10.517, 8.788, 18.397], [2.69, 5.289, 20.762], [1.531, 2.342, 14.21], [1.181, 1.886, 16.91], [5.52, 3.935, 12.638], [3.728, 5.125, 16.925], [6.556, 8.844, 16.959], [3.729, 1.913, 16.954], [0.71, 7.711, 11.675], [10.486, 1.947, 15.216], [7.859, 2.992, 13.061], [6.53, 5.259, 16.947], [9.226, -0.055, 13.86], [4.046, 3.54, 18.834], [6.817, 5.478, 14.791], [3.327, 5.618, 14.076], [9.232, 1.612, 13.542], [2.721, 8.841, 14.247], [3.979, 1.805, 13.319], [6.576, 1.74, 16.927], [6.226, 10.134, 13.183]]}, "run_times": ["melt and quench of 2 cells with the learned potential PET-MAD, 64 runs (163 atoms): 3,228 to 6,364 s each on 4 vCPUs (AMD EPYC, Intel Xeon).", "r²SCAN relaxation, 128 runs (163 atoms): 107 to 753 s each on 16 vCPUs (AMD EPYC, Intel Xeon).", "HSE06 single point, 4 runs (163 atoms): 547 to 902 s each on 16 vCPUs (AMD EPYC, Intel Xeon)."]}